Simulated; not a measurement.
{"formula": "Y2O2S", "space_group": "P-3m1", "property": "point defect", "of": {"defect": "Cr on Y's site"}, "method": {"name": "HSE06 supercell at one k-point, with the atoms held where r²SCAN left them after a search in PBEsol, and corrected for its size", "program": "VASP 6.6.1, with our DFT code for the band gap and the permittivities, and pydefect 0.10.1 for the correction", "known_error": "Twelve levels of V to Ni in five semiconductors, none an oxide or halide, lay 0.2 eV too near the valence band on average and up to 0.75."}, "notes": ["Charges from +3 to −3 were calculated, in a supercell of 60 atoms whose images lie 10.1 Å apart. There, at one mean-value k-point, away from Γ, VASP relaxed 42 defect structures with PBEsol, and then, with r²SCAN, the best at each charge that the defect held. A relaxation stops, often at its first step in the second functional, once it is predicted to gain under 4 meV more in the first or 8 meV in the second, and that gain is counted. One that runs out of steps may have up to 50 meV left. The size correction (after Kumagai and Oba) uses a static permittivity of 13.1 to 13.6 by axis.", "VASP then ran HSE06 on five of the defect's structures and on the perfect cell, with the atoms held. Those are the states that were stable in r²SCAN or might become so, with any other spin that lay lowest in PBEsol but that neither of the two could hold, and the hybrid hasn't tested any other charge. The valence-band top is the perfect cell's highest level, moved by r²SCAN's step from its k-point to the true top, and the gap of 4.1 eV is HSE06's by our DFT code.", "Only the nearest neighbours are listed, so longer bonds may be left out.", "The remaining notes are on the crystal's structure and ground state.", "The gap in r²SCAN is typically 20 to 30% too narrow, by our tests."], "caution": "Some of these results are doubtful; see the notes after them.", "values": {"host_band_gap_eV": 4.14, "stable_charges": [1, 0, -1, -2], "transition_levels": [{"charges": "+1/0", "above_valence_band_eV": 1.13, "below_conduction_band_eV": 3.01}, {"charges": "0/-1", "above_valence_band_eV": 1.69, "below_conduction_band_eV": 2.45}, {"charges": "-1/-2", "above_valence_band_eV": 4.12, "below_conduction_band_eV": 0.02}]}, "structure": {"cell": {"a": 3.792, "c": 6.6}, "sites": [["Y", "2d", "1/3", "2/3", 0.2831], ["O", "2d", "1/3", "2/3", 0.6292], ["S", "1a", 0, 0, 0]], "relaxed_in": "r²SCAN", "starting_structure": "a calculated one from the Materials Project"}, "ground_state": {"method": "r²SCAN", "program": "our DFT code", "energy_above_hull_meV_per_atom": 0, "magnetic_order": "none"}, "notes_on_the_results": {"notes": ["As the Fermi level rises through the gap, the defect's charge goes from +1 to 0, then −1, then −2. (+1/0) lies 1.13 eV above the valence-band top and 3.01 eV below the conduction-band bottom. (0/−1) lies 1.69 eV above the valence-band top and 2.45 eV below the conduction-band bottom. (−1/−2) lies 4.12 eV above the valence-band top and 0.02 eV below the conduction-band bottom.", "Counting from the valence-band top, the study from r²SCAN's energies, in the same gap, has (+2/+1) at 0.07 eV; (+1/0) at 1.49 eV; (0/−1) at 1.97 eV; (−1/−2) at 3.99 eV.", "At a charge of +1, with two unpaired electrons and 95% of the atoms' spin on one Cr, it has 4 O at 1.81 to 1.87 Å, where Y had 4 O at 2.27 Å and 3 S at 2.88 Å (of which 3 S are now 3.33 Å away), and lies 0.6 Å off the site. At a charge of 0, with three unpaired electrons and 96% of the atoms' spin on one Cr, it has 3 O at 1.91 to 2.08 Å and 3 S at 2.54 to 3.07 Å, where Y had 4 O at 2.27 Å and 3 S at 2.88 Å (of which 1 O is now 2.85 Å away), and lies 0.4 Å off the site. At a charge of −1, with four unpaired electrons and 96% of the atoms' spin on one Cr, it has 3 O at 2.02 Å and 1 S at 2.53 Å, where Y had 4 O at 2.27 Å and 3 S at 2.88 Å (of which 1 O is now 3.11 Å away and 2 S are now 3.39 Å away), and lies 0.7 Å off the site. At a charge of −2, with three unpaired electrons and 90% of the atoms' spin on one Cr, it has 3 O at 2.00 Å and 1 S at 2.54 Å, where Y had 4 O at 2.27 Å and 3 S at 2.88 Å (of which 1 O is now 3.32 Å away and 2 S are now 3.54 Å away), and lies 0.9 Å off the site.", "Where Cr has a partly filled d or f shell, its levels are less sure, since its structures and spins come from semilocal functionals, and a hybrid too can misplace such a shell. That near the conduction-band bottom, and at so high a charge, (−1/−2) may not lie in the gap at all, given the error of the correction for the cell's size.", "HSE06 often makes so wide a gap too narrow, by a few tenths of an eV or, in the widest, by over 2 eV, so levels may lie further from one edge or both than is given, and one just inside the true gap may be missed."]}, "run_times": {"this_property": ["Our DFT code, r²SCAN single point (5 atoms, 144 k-points): 5 s on 4 vCPUs (Intel Xeon).", "Our DFT code, HSE06 single point with band energies (5 atoms, 75 k-points, bands at 3 k-points): 10 s on 16 vCPUs (AMD EPYC).", "Our DFT code, r²SCAN single point with band energies (5 atoms, 288 k-points, bands at 4 k-points): 6 s on 4 vCPUs (AMD EPYC).", "Our DFT code, r²SCAN DFPT Γ-point phonons, permittivity and Born charges with their ground state (5 atoms, 144 k-points, further k-points of its own for the field's response): 19 s on 4 vCPUs (AMD EPYC).", "pydefect, finite-size charge corrections, 49 runs: 2 to 4 s each on 4 vCPUs, summing to 2.0 min.", "Its runs, timed or not, include those on the perfect crystal, and the semilocal search for the defect's structures."]}}